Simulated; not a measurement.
{"formula": "Ni3TeO6", "space_group": "R-3", "property": "band gap", "method": {"name": "HSE06, without phonons or spin–orbit coupling, but for the values that name the coupling", "program": "dft", "known_error": "In our tests on 44 magnetic insulators of 3d metals, HSE06 missed the measured gap, mostly an edge of absorption, by 0.7 eV on average, and was usually too wide."}, "notes": ["HSE06's band edges were sought on its k-mesh, at points where the ground state's bands lie at or near their edges, and where its own levels pointed to a narrower gap. So a place that symmetry doesn't fix is usually taken from those bands, and is only rough.", "Excitations within a partly filled d shell can absorb light far below this gap.", "That is with the moments along c, and is only an estimate, since a magnet's band edges may be other states in the two methods.", "Coordinates of k are in the reciprocal axes of the conventional cell.", "The remaining notes are on the crystal's structure and ground state.", "r²SCAN+U can choose the wrong magnetic order, or give one to a crystal that really has none."], "values": {"band_gap_eV": 3.77, "gap_type": "indirect, but nearly direct", "valence_top_at": "near k = (0.2, −0.07, 0.77)", "conduction_bottom_at": "Γ", "least_direct_gap_eV": 3.79, "least_direct_gap_at": "Γ", "band_gap_with_spin_orbit_eV": 3.77, "sizes_of_the_largest_moments_within_atomic_spheres_μB": {"Ni": 1.71}}, "measured": ["Measured on Ni3TeO6 (R3): band gap 2.6 eV (single crystal, optical transmittance).", "Measured on Ni3TeO6 (R3): optical gap 2.6 eV (roughly, the onset of strong interband transitions, at 4.2 and 300 K, from optical transmittance, on a single crystal).", "Measured on Ni3TeO6 (R3): ordered moment 1.93 μB (for Ni, taken as equal on the three Ni sites, at 1.5 K, by neutron diffraction, on a powder).", "Measured on Ni3TeO6 (R3): ordered moment 2.03 μB (for Ni, neutron powder diffraction).", "Measured on Ni3TeO6 (R3): ordered moment 1.93 μB (for Ni, 1.5 K, neutron powder diffraction)."], "structure": {"cell": {"a": 8.555, "c": 10.311}, "sites": [["Ni", "18f", 0.0446, 0.2644, 0.2088], ["Te", "3a", 0, 0, 0], ["Te", "3b", 0, 0, 0.5], ["O", "18f", 0.0259, 0.1882, 0.8837], ["O", "18f", 0.0302, 0.2026, 0.3989]], "relaxed_in": "r²SCAN+U (U = 2.4 eV on Ni)", "starting_structure": "a calculated one from the Alexandria database"}, "ground_state": {"method": "r²SCAN+U", "program": "dft", "energy_above_hull_meV_per_atom": 39, "band_gap_eV": 2.74, "band_gap_with_spin_orbit_eV": 2.74, "magnetic_order": "antiferromagnetic"}, "notes_on_the_results": {"notes": ["Spin–orbit coupling doesn't change the gap in r²SCAN+U on this structure, and so is taken not to change HSE06's.", "The remaining notes are on the crystal's structure and ground state.", "The crystal lies 39 meV per atom above another structure of this formula, a measured one (COD 2211031) in space group R3."]}, "run_times": {"this_property": ["HSE06 single point with band energies (20 atoms, 36 k-points, bands at 7 k-points, spin-polarised): 2.2 min on 16 vCPUs (AMD EPYC)."]}}